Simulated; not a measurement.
{"formula": "V2WRu", "space_group": "P4/mmm", "property": "orbital make-up of the electronic states", "method": {"name": "r²SCAN, with Löwdin's projections of the states", "program": "our DFT code", "known_error": "In our tests on 61 crystals, our DFT code and VASP agreed within 0.05 eV on a centre and 1 point on a share nine times in ten, but another choice of orbitals often changes a share by 10 to 60% of itself, and typically moves a centre by 0.1 eV, or by 0.3 for an early metal's d and 0.7 for a metal's p."}, "notes": ["Our DFT code projects the states on free atoms' orbitals, made orthogonal by Löwdin's method, and our own script averages over energy, so counts and shares are approximate.", "A shell's centre is the mean energy of the middle 80% of its filled states, over all its element's atoms, and its marks are the means around their 10% and 90% points. Its count includes its share of the bonds, so a formally empty shell has one too.", "Energies are from the Fermi level, and states are counted down to −12 eV, or −17 for V 3d and W 5d. A shell may have gaps between its marks, so its centre is a mean and needn't be a level. Weight in a distant band can pull a mark far out, and the centre too.", "Densities of states are of both spins, and are converged to about 5%, except beside narrow peaks and in dips. Those at the Fermi level are averaged over about 0.1 eV, so beside a steep edge they take in its tail.", "The rest of the states lies in shells that aren't named, such as most elements' outer s, or in no orbital, as between the atoms. Most metals' empty p shells aren't projected on, so their neighbours' counts and shares take in part of that weight.", "These states are calculated without spin–orbit coupling, which would split W 5d."], "structure": {"cell": {"a": 4.287, "c": 3.015}, "sites": [["V", "2e", 0, 0.5, 0.5], ["W", "1a", 0, 0, 0], ["Ru", "1c", 0.5, 0.5, 0]], "relaxed_in": "r²SCAN", "starting_structure": "a calculated one from the Alexandria database"}, "values": {"filled_shells": {"V 3d": {"electrons_per_atom": 3.8, "centre_eV": -2.4, "lower_mark_eV": -4.5, "upper_mark_eV": -0.8}, "W 5d": {"electrons_per_atom": 5.1, "centre_eV": -2.67, "lower_mark_eV": -4.7, "upper_mark_eV": -0.9}, "Ru 4d": {"electrons_per_atom": 7.3, "centre_eV": -3.36, "lower_mark_eV": -4.9, "upper_mark_eV": -1.5}}, "states_at_the_fermi_level_per_eV_per_atom": 0.42, "mean_states_per_eV_per_atom_in_ranges_from_the_fermi_level": {"−1.5 to 0 eV": 0.83, "−0.3 to 0 eV": 0.52, "0 to 0.3 eV": 0.49, "0 to 1.5 eV": 1.24}, "shares_at_the_fermi_level_percent": {"V 3d": 56, "Ru 4d": 15, "W 5d": 14, "the rest": 15}, "states_at_the_fermi_level_per_eV_per_atom_of_its_element": {"V 3d": 0.48, "W 5d": 0.24, "Ru 4d": 0.25}}, "ground_state": {"method": "r²SCAN", "program": "our DFT code", "energy_above_hull_meV_per_atom": 19, "magnetic_order": "none"}, "notes_on_the_results": {"notes": ["Within 1.5 eV of the Fermi level the density of states, per eV and atom and averaged over about 0.1 eV, is highest (1.76) at +1.05 eV. It stays above half of that from +0.33 to +1.38 eV. Within 1.5 eV of the Fermi level it is lowest (0.40) at −0.55 eV."]}, "run_times": {"this_property": ["Our DFT code, r²SCAN single point with density of states (4 atoms, 768 k-points, 4,950-point k-mesh for the density of states): 31 s on 4 vCPUs (Intel Xeon)."]}}